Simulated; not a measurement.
{"formula": "YSc3O6", "space_group": "P2_1/m", "property": "Raman spectrum", "method": {"name": "harmonic modes at Γ, from force constants, Born charges and Raman tensors by perturbation theory in r²SCAN, with Placzek's formula for a powder's areas at 532 nm and 300 K, off resonance", "program": "The DFT code, with our own scripts for the modes, their symmetries and their areas", "known_error": "In our tests on 40 insulators, half of 110 measured Raman lines were met within 1.4%, and nine in ten within 7%; the line of largest area was the one that is measured strongest in 8 of 10 crystals (whose spectra we took from memory), and no efficiency was set against a measured one."}, "notes": ["Strongest means of largest area. Widths aren't calculated, and a narrow line may stand taller.", "Only a few kinds of bond are examined in naming a mode's motion, so it may also stretch others.", "The remaining notes are on the crystal's structure and ground state.", "The gap in r²SCAN is typically 20 to 30% too narrow, by our tests."], "caution": "Some of these results are doubtful; see the notes after them.", "values": {"lines_allowed_by_symmetry": 30, "strongest_line_cm-1": 267, "strongest_line_percent_of_area": 11, "strongest_line_efficiency_1e-9_per_cm_per_sr": 49, "total_efficiency_1e-9_per_cm_per_sr": 450, "lines": [{"frequency_cm-1": 120, "symmetry": "Bg", "area_percent_of_strongest": 6, "kinetic_energy_and_motion": "Y 85%"}, {"frequency_cm-1": 137, "symmetry": "Ag", "area_percent_of_strongest": 9, "kinetic_energy_and_motion": "Y 58%, Sc 35%"}, {"frequency_cm-1": 161, "symmetry": "Bg", "area_percent_of_strongest": 6, "kinetic_energy_and_motion": "Sc 78%"}, {"frequency_cm-1": 171, "symmetry": "Bg", "area_percent_of_strongest": 33, "kinetic_energy_and_motion": "Sc 87%"}, {"frequency_cm-1": 180, "symmetry": "Ag", "area_percent_of_strongest": 14, "kinetic_energy_and_motion": "Sc 67%, O 20%"}, {"frequency_cm-1": 205, "symmetry": "Bg", "area_percent_of_strongest": 12, "kinetic_energy_and_motion": "Sc 93%"}, {"frequency_cm-1": 209, "symmetry": "Ag", "area_percent_of_strongest": 16, "kinetic_energy_and_motion": "Y 49%, Sc 36%"}, {"frequency_cm-1": 228, "symmetry": "Ag", "area_percent_of_strongest": 24, "kinetic_energy_and_motion": "Sc 50%, Y 25%, O 25%"}, {"frequency_cm-1": 257, "symmetry": "Ag", "area_percent_of_strongest": 12, "kinetic_energy_and_motion": "O 53%, Sc 43%"}, {"frequency_cm-1": 267, "symmetry": "Ag", "area_percent_of_strongest": 100, "kinetic_energy_and_motion": "O 41%, Sc 34%, Y 26%"}, {"frequency_cm-1": 293, "symmetry": "Ag", "area_percent_of_strongest": 30, "kinetic_energy_and_motion": "Sc 67%, O 30%"}, {"frequency_cm-1": 325, "symmetry": "Ag", "area_percent_of_strongest": 46, "kinetic_energy_and_motion": "Sc 56%, O 35%"}, {"frequency_cm-1": 325, "symmetry": "Bg", "area_percent_of_strongest": 10, "kinetic_energy_and_motion": "O 93%; stretches Sc–O"}, {"frequency_cm-1": 350, "symmetry": "Bg", "area_percent_of_strongest": 30, "kinetic_energy_and_motion": "O 99%"}, {"frequency_cm-1": 351, "symmetry": "Ag", "area_percent_of_strongest": 67, "kinetic_energy_and_motion": "O 84%, Sc 15%; stretches Sc–O"}, {"frequency_cm-1": 364, "symmetry": "Ag", "area_percent_of_strongest": 28, "kinetic_energy_and_motion": "O 85%; stretches Sc–O"}, {"frequency_cm-1": 365, "symmetry": "Bg", "area_percent_of_strongest": 42, "kinetic_energy_and_motion": "O 96%"}, {"frequency_cm-1": 379, "symmetry": "Ag", "area_percent_of_strongest": 37, "kinetic_energy_and_motion": "O 74%, Sc 26%; stretches Sc–O"}, {"frequency_cm-1": 406, "symmetry": "Ag", "area_percent_of_strongest": 76, "kinetic_energy_and_motion": "O 66%, Sc 31%"}, {"frequency_cm-1": 417, "symmetry": "Bg", "area_percent_of_strongest": 47, "kinetic_energy_and_motion": "O 96%; stretches Sc–O"}, {"frequency_cm-1": 444, "symmetry": "Ag", "area_percent_of_strongest": 31, "kinetic_energy_and_motion": "O 52%, Sc 45%"}, {"frequency_cm-1": 453, "symmetry": "Bg", "area_percent_of_strongest": 33, "kinetic_energy_and_motion": "O 90%; stretches Sc–O"}, {"frequency_cm-1": 472, "symmetry": "Ag", "area_percent_of_strongest": 15, "kinetic_energy_and_motion": "O 98%"}, {"frequency_cm-1": 494, "symmetry": "Bg", "area_percent_of_strongest": 50, "kinetic_energy_and_motion": "O 94%; stretches Sc–O"}, {"frequency_cm-1": 495, "symmetry": "Ag", "area_percent_of_strongest": 7, "kinetic_energy_and_motion": "O 76%, Sc 23%"}, {"frequency_cm-1": 514, "symmetry": "Ag", "area_percent_of_strongest": 84, "kinetic_energy_and_motion": "O 85%; stretches Sc–O"}, {"frequency_cm-1": 545, "symmetry": "Ag", "area_percent_of_strongest": 22, "kinetic_energy_and_motion": "O 93%; stretches Sc–O"}, {"frequency_cm-1": 587, "symmetry": "Ag", "area_percent_of_strongest": 7, "kinetic_energy_and_motion": "O 87%; stretches Sc–O"}, {"frequency_cm-1": 665, "symmetry": "Ag", "area_percent_of_strongest": 10, "kinetic_energy_and_motion": "O 89%; stretches Sc–O"}, {"frequency_cm-1": 681, "symmetry": "Ag", "area_percent_of_strongest": 13, "kinetic_energy_and_motion": "O 85%; stretches Sc–O"}], "optical_modes_by_where_symmetry_allows_them": {"Raman": "20Ag + 10Bg", "infrared": "9Au + 18Bu"}, "mean_electronic_permittivity": 4.51}, "structure": {"cell": {"a": 8.65, "b": 3.183, "c": 8.791, "beta": 108.04}, "sites": [["Y", "2e", 0.0567, 0.25, 0.1948], ["Sc", "2e", 0.1676, 0.25, 0.5907], ["Sc", "2e", 0.4519, 0.25, 0.3308], ["Sc", "2e", 0.677, 0.25, 0.0091], ["O", "2e", 0.1179, 0.25, 0.9559], ["O", "2e", 0.3975, 0.25, 0.5584], ["O", "2e", 0.465, 0.25, 0.102], ["O", "2e", 0.7219, 0.25, 0.7703], ["O", "2e", 0.7949, 0.25, 0.2573], ["O", "2e", 0.9243, 0.25, 0.5924]], "relaxed_in": "r²SCAN", "starting_structure": "a calculated one from the Alexandria database"}, "ground_state": {"method": "r²SCAN", "program": "dft", "energy_above_hull_meV_per_atom": 42, "magnetic_order": "none"}, "notes_on_the_results": {"notes": ["The line at 514 cm⁻¹ is 84% as strong as the strongest, so a small error could make them change places.", "In the vibration at 267 cm⁻¹, with the largest move of an atom taken as 0.1 Å, the first-order changes of length include −0.08 to +0.15 Å for Sc–O (2.04 to 2.33 Å long, and changing most at 2.23) and −0.06 to +0.10 Å for Y–O (2.31 to 2.49 Å long, and changing most at 2.49).", "A separate calculation of its harmonic spectrum, by frozen waves, found no imaginary mode at its own wavevectors."]}, "run_times": {"this_property": ["r²SCAN DFPT Γ-point phonons, permittivity and Born charges with their ground state (20 atoms, 48 k-points, further k-points of its own for the field's response): 5 s on one H100 GPU.", "r²SCAN DFPT Raman tensors and χ⁽²⁾ with their ground state (20 atoms, 20 k-points, 72-point k-mesh for the density and further k-points of its own for the field's response): 86 s on 16 vCPUs (AMD EPYC).", "Together these used 23 vCPU-minutes and 5 s of an H100."]}}